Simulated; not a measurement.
{"formula": "FeCo2Pt3", "space_group": "Cmmm", "property": "band gap", "method": {"name": "HSE06, without phonons or spin–orbit coupling", "program": "dft", "known_error": "In our tests HSE06 closed several narrow gaps, of up to 0.3 eV, and an optical one of 0.75 eV. A zero can also be false where the real crystal has a lower symmetry."}, "notes": ["The remaining notes are on the crystal's structure and ground state.", "r²SCAN puts the magnetic metals Cr, Fe and Co too low in energy beside many of their compounds, so one that has been made can seem unstable, most of all where that element is among its competing phases.", "r²SCAN can give a metal moments that are too large, or that the real one lacks, and can choose the wrong order."], "structure": {"cell": {"a": 3.864, "b": 11.386, "c": 7.427}, "sites": [["Fe", "4i", 0, 0.3445, 0], ["Co", "2a", 0, 0, 0], ["Co", "2d", 0, 0, 0.5], ["Co", "4j", 0, 0.3264, 0.5], ["Pt", "4l", 0, 0.5, 0.26], ["Pt", "8n", 0, 0.1669, 0.2446]], "relaxed_in": "r²SCAN", "starting_structure": "a calculated one from the Alexandria database"}, "values": {"band_gap_eV": 0.0}, "ground_state": {"method": "r²SCAN", "program": "dft", "energy_above_hull_meV_per_atom": 20, "band_gap_eV": 0.0, "band_gap_with_spin_orbit_eV": 0.0, "magnetic_order": "ferromagnetic"}, "notes_on_the_results": {"notes": ["Neither spin has a gap at the Fermi level in HSE06."]}, "run_times": {"this_property": ["HSE06 single point with band energies (12 atoms, 96 k-points, bands at 11 k-points, spin-polarised): 92 s on 16 vCPUs (AMD EPYC).", "HSE06 single point (12 atoms, 96 k-points, spin-polarised): 47 s on 16 vCPUs (AMD EPYC).", "Together these used 37 vCPU-minutes."]}}